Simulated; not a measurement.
{"material": "amorphous B₄₄Al₃₃Ge₂₃ oxide", "family": "silicate glasses and oxynitrides", "design": {"base": "B", "second": "Al", "second_percent": 33, "third": "Ge", "third_percent": 23, "fourth": null, "fourth_percent": 0, "nitrogen": 0}, "nominal_atomic_percent": {"Al": 12.62, "B": 16.83, "Ge": 8.8, "O": 61.76}, "method": "One cell of this glass, which learned potentials quenched from the melt and DFT then relaxed. One cell's values scatter about the glass's. Springs kept the hot anions from pairing. So fast a quench leaves more disorder than a real glass has, and the composition may really crystallise or unmix. VASP then calculated the cells in r²SCAN+rVV10 at one k-point, without spin. A cell counts as relaxed if no force is over 0.15 eV/Å. A learned potential proposes how the ions follow a strain or a field, and directions in which it slides are pinned. That can leave one cell's modulus a fifth too high. The moduli are Voigt's averages, an upper bound. Neighbours are counted within 1.32 times the cation's usual distance to its three nearest anions, and their means are over the cations. The mean bond length averages each kind of bond's median. The formation energy is from the elements' crystals and molecules, whose runs had their own cutoff and k-meshes, with no correction. The electrons' responses are plain r²SCAN's. The spectrum is of independent electrons on a finer mesh, with the empty bands raised by HSE06's shift. Tauc's line is fitted where α is 30,000 to 200,000 per cm, and no gap is given where it ends well below the cells' lowest transitions. The index is at 633 nm, from ε∞ in a finite field, with that spectrum's dispersion.", "check_against_measurements": {"summary": "Against measurements on dense films and bulk glasses of oxides and oxynitrides, this method's mean error, and its root-mean-square error in a change, were: density 1% low and 5% (45 cases); Young's modulus 18% low and 21% (29 cases); index 1% high and 3% (34 cases); dielectric constant κ 3% low and 37% (76 cases); Tauc gap 13% low and 23% (31 cases, and 1 with no value). Over amorphous materials of all sorts, they were 1% high and 2% for 50 bond lengths, and 1% high and 13% for 53 coordination numbers. No formation energy or thermal conductivity was compared.", "properties": {"density": {"bar": "met", "least_change_taken_as_resolved": "12%"}, "Young's modulus": {"bar": "missed, with an error in a change of 21% (23% among films), against a bar of 11% and 64% for predicting no change", "least_change_taken_as_resolved": "26%"}, "refractive index": {"bar": "missed, with an error in a change of 4.1% among films, against a bar of 3.5% and 19% for predicting no change", "least_change_taken_as_resolved": "7%"}, "dielectric constant κ": {"bar": "missed, with an error in a change of 37% (45% among films), against a bar of 15% and 90% for predicting no change", "least_change_taken_as_resolved": "57%"}, "Tauc gap": {"bar": "missed, with an error in a change of 23%, against a bar of 9% and 39% for predicting no change", "least_change_taken_as_resolved": "26%"}, "mean bond length": {"bar": "missed, with an error in a change of 2.7% among films, against a bar of 2% and 22% for predicting no change", "least_change_taken_as_resolved": "4%"}, "mean coordination number": {"bar": "missed, with an error in a change of 13% (15% among films), against a bar of 10% and 69% for predicting no change", "least_change_taken_as_resolved": "17%"}}}, "atoms_in_the_cell": {"Al": 13, "B": 17, "Ge": 9, "O": 63}, "density_g_per_cm3": 2.911, "youngs_modulus_gpa": 53.276, "mean_coordination": 3.641, "mean_bond_length_angstrom": 1.621, "formation_energy_ev_per_atom": -2.49, "bulk_modulus_gpa": 37.59, "shear_modulus_gpa": 21.078, "failures": [], "structure_from_the_learned_potential": {"cubic_cell_side_angstrom": 10.803, "positions_angstrom": {"Al": [[8.666, 9.226, 7.299], [0.723, 8.736, 6.318], [6.853, 9.382, 3.284], [7.295, 6.35, 8.279], [5.493, 2.721, 1.895], [6.583, 8.872, 9.067], [3.404, 0.593, 1.356], [6.341, 1.388, 4.485], [2.174, 0.694, 9.179], [10.335, 5.872, 8.562], [10.679, 3.673, 10.527], [8.486, 7.1, 0.041], [9.307, 10.509, 2.984]], "B": [[4.744, 0.132, 8.966], [6.23, 2.455, 8.928], [0.061, 4.468, 3.276], [9.518, 6.882, 6.053], [0.356, 9.484, 8.809], [7.661, 5.359, 5.714], [9.338, 1.173, 0.41], [4.553, 4.206, 8.678], [7.997, 9.931, 0.476], [2.441, 8.727, 0.633], [6.046, 4.24, 3.983], [6.005, 6.557, 0.069], [10.26, 5.89, 1.429], [0.051, 8.386, 1.496], [1.489, 3.537, 5.172], [3.887, 5.949, 7.012], [4.323, 10.063, 4.512]], "Ge": [[1.813, 0.973, 3.889], [7.455, 0.983, 7.359], [8.527, 2.579, 2.627], [2.189, 7.384, 9.026], [5.024, 6.674, 2.491], [10.376, 0.767, 5.852], [0.55, 3.135, 7.54], [3.011, 3.256, 0.027], [3.238, 7.48, 4.77]], "O": [[1.876, 2.219, 5.122], [1.273, 8.091, 1.041], [0.956, 10.329, 9.644], [9.423, 1.198, 1.834], [1.13, 4.264, 4.089], [7.389, 5.209, 7.017], [2.943, 1.452, 10.63], [8.691, 0.116, 10.645], [10.519, 4.116, 8.756], [4.618, 4.918, 7.515], [6.131, 7.873, 3.0], [4.352, 8.825, 5.059], [7.233, 3.093, 1.625], [3.285, 6.883, 7.796], [5.447, 5.106, 3.151], [7.536, 2.333, 8.464], [7.628, 10.031, 1.769], [4.823, 6.6, 0.742], [8.322, 9.654, 4.132], [4.996, 1.086, 1.769], [0.769, 10.484, 6.424], [7.396, 7.983, 7.653], [9.829, 3.58, 3.209], [7.148, 6.258, 0.717], [3.557, 0.13, 8.335], [7.769, 8.757, 10.525], [3.161, 10.764, 4.388], [8.008, 1.511, 3.91], [7.369, 10.249, 8.146], [1.621, 7.888, 5.152], [3.35, 4.022, 9.266], [5.246, 9.819, 9.542], [4.285, 3.669, 1.093], [6.285, 1.402, 6.193], [9.894, 7.267, 1.164], [7.083, 4.485, 4.811], [9.869, 9.271, 8.581], [8.797, 6.382, 9.26], [10.176, 2.395, 6.437], [10.775, 0.558, 4.097], [9.833, 5.01, 0.526], [0.903, 6.361, 9.488], [6.079, 6.939, 9.498], [10.391, 9.461, 2.074], [0.065, 5.661, 2.603], [3.0, 8.245, 10.265], [5.753, 3.72, 9.166], [3.038, 9.715, 1.289], [3.414, 7.022, 3.099], [5.625, 2.896, 3.777], [9.825, 2.19, 10.542], [8.538, 6.344, 5.262], [8.846, 0.139, 6.468], [1.247, 8.586, 8.035], [5.589, 10.562, 4.081], [1.479, 4.12, 6.422], [1.434, 3.76, 0.43], [9.77, 8.277, 6.102], [3.923, 6.122, 5.661], [1.353, 2.025, 8.498], [2.073, 1.355, 2.276], [5.458, 1.351, 9.051], [10.28, 6.133, 6.866]]}}, "structure_relaxed_by_dft": {"cubic_cell_side_angstrom": 10.78, "positions_angstrom": {"Al": [[8.628, 9.213, 7.264], [0.715, 8.741, 6.298], [6.852, 9.349, 3.287], [7.284, 6.322, 8.247], [5.484, 2.714, 1.889], [6.561, 8.836, 9.047], [3.418, 0.577, 1.359], [6.319, 1.377, 4.474], [2.173, 0.676, 9.167], [10.328, 5.867, 8.529], [10.632, 3.666, 10.501], [8.472, 7.055, 0.038], [9.295, 10.488, 2.971]], "B": [[4.743, 0.125, 8.982], [6.211, 2.462, 8.929], [0.092, 4.465, 3.28], [9.512, 6.876, 6.017], [0.333, 9.474, 8.799], [7.659, 5.341, 5.672], [9.286, 1.177, 0.4], [4.527, 4.204, 8.677], [7.969, 9.889, 0.473], [2.448, 8.706, 0.634], [6.027, 4.225, 3.965], [5.984, 6.522, 0.057], [10.247, 5.888, 1.43], [0.056, 8.377, 1.485], [1.526, 3.544, 5.174], [3.868, 5.935, 6.981], [4.323, 10.023, 4.519]], "Ge": [[1.825, 0.972, 3.888], [7.423, 0.989, 7.342], [8.521, 2.593, 2.641], [2.201, 7.388, 8.988], [5.005, 6.657, 2.484], [10.346, 0.79, 5.828], [0.569, 3.132, 7.529], [2.983, 3.24, 0.046], [3.217, 7.46, 4.755]], "O": [[1.898, 2.218, 5.122], [1.274, 8.06, 1.024], [0.945, 10.304, 9.644], [9.387, 1.202, 1.827], [1.161, 4.27, 4.092], [7.373, 5.194, 6.977], [2.944, 1.433, 10.612], [8.641, 0.113, 10.616], [10.499, 4.114, 8.735], [4.589, 4.907, 7.506], [6.126, 7.844, 2.993], [4.349, 8.786, 5.08], [7.223, 3.102, 1.635], [3.3, 6.914, 7.749], [5.403, 5.088, 3.148], [7.518, 2.334, 8.455], [7.617, 9.984, 1.772], [4.803, 6.578, 0.731], [8.322, 9.638, 4.133], [5.01, 1.072, 1.768], [0.765, 10.487, 6.416], [7.38, 7.955, 7.625], [9.837, 3.569, 3.224], [7.128, 6.212, 0.708], [3.558, 0.097, 8.332], [7.755, 8.712, 10.499], [3.166, 10.731, 4.395], [7.996, 1.523, 3.923], [7.308, 10.217, 8.097], [1.599, 7.883, 5.128], [3.323, 4.017, 9.263], [5.262, 9.808, 9.585], [4.257, 3.658, 1.112], [6.244, 1.411, 6.183], [9.869, 7.265, 1.164], [7.088, 4.47, 4.762], [9.824, 9.271, 8.555], [8.787, 6.362, 9.225], [10.16, 2.423, 6.413], [10.755, 0.57, 4.075], [9.804, 5.015, 0.523], [0.927, 6.342, 9.447], [6.068, 6.91, 9.464], [10.388, 9.461, 2.061], [0.083, 5.659, 2.599], [3.007, 8.252, 10.229], [5.736, 3.731, 9.17], [3.042, 9.679, 1.319], [3.39, 7.028, 3.072], [5.603, 2.877, 3.765], [9.761, 2.197, 10.505], [8.537, 6.327, 5.223], [8.825, 0.162, 6.465], [1.227, 8.576, 8.015], [5.593, 10.518, 4.084], [1.519, 4.123, 6.433], [1.398, 3.729, 0.452], [9.744, 8.276, 6.081], [3.88, 6.076, 5.624], [1.354, 2.011, 8.492], [2.099, 1.361, 2.275], [5.428, 1.367, 9.06], [10.277, 6.132, 6.836]]}}, "run_times": ["melt and quench on the learned potential PET-MAD-S 1.6 (with VASP's single points, to correct its pressure), 6 runs (102 atoms): 5,631 to 7,420 s each on 4 vCPUs (AMD EPYC).", "r²SCAN+rVV10 relaxation in VASP, 6 runs (102 atoms): 604 to 1,532 s each on 16 vCPUs (AMD EPYC, Intel Xeon).", "r²SCAN response to a field in VASP, 4 runs (102 atoms): 1,190 to 1,935 s each on 16 vCPUs (AMD EPYC, Intel Xeon).", "r²SCAN+rVV10 force constants in VASP, 4 runs (102 atoms): 997 to 1,721 s each on 16 vCPUs (AMD EPYC, Intel Xeon).", "r²SCAN+rVV10 elastic constants in VASP, 6 runs (102 atoms): 1,791 to 2,562 s each on 16 vCPUs (AMD EPYC).", "HSE06 levels in VASP, 4 runs (102 atoms): 135 to 311 s each on 16 vCPUs (AMD EPYC).", "r²SCAN optical spectrum in VASP, 4 runs (102 atoms): 526 to 1,022 s each on 16 vCPUs (AMD EPYC)."]}